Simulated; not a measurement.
{"formula": "TaNb14Sb", "space_group": "P4/mmm", "property": "relaxed structure and formation energy", "method": {"name": "r²SCAN", "program": "dft", "known_error": "On alloys and other crystals with few anions or none in our tests, it missed measured formation enthalpies by 0.05 eV per atom and volumes by 1.5% on average. Its competing phases and elements may have used any of our builds. Put on one zero, their energies agreed within 0.13 meV per atom in nine of ten, but about one magnetic run in fifty ended in another state."}, "notes": ["A learned potential took the relaxation's first steps, and DFT finished it. No distortion of lower symmetry was looked for, except any that an order of spins or orbitals brings, so the crystal may be unstable against one.", "The values with spin–orbit coupling rest on a further run, with no atom moved. All the others leave it out.", "The hull is built from a list of measured and predicted phases of these elements, in the same method. Most of those were relaxed by a learned potential and then loosely by DFT, which in a few left the potential's cell as it was.", "In our tests the cohesive energies of 22 transition metals missed by 0.4 eV per atom on average, and a compound carries its elements' errors in proportion.", "The states at the Fermi level are averaged over about 0.1 eV.", "A label such as Nb1 counts that element's sites, in the structure's order.", "The formation energy is relative to bcc Ta, bcc Nb and rhombohedral Sb.", "Our list of phases has no other structure of this formula, so none was compared."], "values": {"formation_energy_eV_per_atom": -0.052, "energy_above_hull_meV_per_atom": 48, "cohesive_energy_eV_per_atom": 6.34, "band_gap_eV": 0.0, "states_at_fermi_level_per_eV_per_atom": 1.1, "unenhanced_sommerfeld_coefficient_mJ_per_K2_per_mol_of_atoms": 2.59, "density_g_per_cm3": 9.11, "volume_Å3_per_atom": 18.27, "magnetic_order": "none", "formation_energy_with_spin_orbit_eV_per_atom": -0.053, "band_gap_with_spin_orbit_eV": 0.0, "states_at_fermi_level_with_spin_orbit_per_eV_per_atom": 1.1, "dimensions_of_bonding": 3, "is_polar": false, "nearest_neighbours_Å": {"Nb–Nb": 2.82, "Ta–Nb": 2.86, "Nb–Sb": 2.93}, "neighbours": {"Ta": "14 Nb (8 at 2.86 and 6 at 3.32 Å)", "Nb1": "12 Nb (8 at 2.82 and 4 at 3.32 Å) and 2 Ta at 3.32 Å", "Nb2": "12 Nb (8 at 2.89 and 4 at 3.32 Å) and 2 Sb at 3.32 Å", "Nb3": "14 Nb (8 at 2.85 and 6 at 3.32 Å)", "Nb4": "10 Nb (8 at 2.89 and 2 at 3.32 Å), 2 Ta at 3.32 Å and 2 Sb at 3.32 Å", "Nb5": "12 Nb (6 at 2.82 to 2.89 and 6 at 3.25 to 3.39 Å), 1 Ta at 2.86 Å and 1 Sb at 2.93 Å", "Sb": "14 Nb (8 at 2.93 and 6 at 3.32 Å)"}, "lowest_mixture_of_other_formulas": [{"formula": "TaNb6Sb", "space_group": "Pm-3", "share_of_atoms": 0.5, "formation_energy_eV_per_atom": -0.2, "structure_is_by_analogy": true}, {"formula": "Nb", "share_of_atoms": 0.5}], "energy_above_that_mixture_meV_per_atom": 48}, "structure": {"cell": {"a": 6.634, "c": 6.641}, "sites": [["Ta", "1a", 0, 0, 0], ["Nb", "1b", 0, 0, 0.5], ["Nb", "1d", 0.5, 0.5, 0.5], ["Nb", "2e", 0, 0.5, 0.5], ["Nb", "2f", 0, 0.5, 0], ["Nb", "8r", 0.2456, 0.2456, 0.2552], ["Sb", "1c", 0.5, 0.5, 0]], "relaxed_in": "r²SCAN", "before_relaxation": {"source": "a calculated one from the Alexandria database", "space_group": "P4/mmm", "cell": {"a": 6.656, "c": 6.661}, "sites": [["Ta", "1a", 0, 0, 0], ["Nb", "1b", 0, 0, 0.5], ["Nb", "1d", 0.5, 0.5, 0.5], ["Nb", "2e", 0, 0.5, 0.5], ["Nb", "2f", 0, 0.5, 0], ["Nb", "8r", 0.2459, 0.2459, 0.2548], ["Sb", "1c", 0.5, 0.5, 0]]}}, "notes_on_the_results": {"notes": ["No lower state came from starting with parallel or opposed spins."]}, "run_times": {"relaxation_and_ground_state": ["The learned potential PET-MAD, first guess at the structure, which DFT may not use (16 atoms): 15 s on 4 vCPUs (AMD EPYC).", "r²SCAN single point, 13 runs (16 atoms): from 13 s (36 k-points, spin-polarised) to 46 s (108 k-points, spin-polarised, light settings) on 4 vCPUs, summing to 4.8 min.", "r²SCAN single point (16 atoms, 686 k-points): 22 s on 16 vCPUs (AMD EPYC).", "r²SCAN relaxation (16 atoms, 128 k-points, 5 steps): 19 s on 16 vCPUs (Intel Xeon).", "r²SCAN single point with band energies (16 atoms, 150 k-points, bands at 98 k-points): 12 s on 16 vCPUs (AMD EPYC).", "r²SCAN single point with density of states (16 atoms, 54 k-points, 432-point k-mesh for the density of states): 10 s on 16 vCPUs (AMD EPYC).", "r²SCAN+SOC single point with density of states (16 atoms, 54 k-points, 432-point k-mesh for the density of states): 21 s on 16 vCPUs (AMD EPYC).", "Together these used 43 vCPU-minutes."]}}